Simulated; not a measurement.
{"formula": "RbKRuCl6", "space_group": "P312", "property": "Bader charges", "method": {"name": "r²SCAN+rVV10, with Bader's analysis of the density", "program": "our DFT code", "known_error": "In our tests on over 100 crystals, our DFT code's and VASP's mean charges of an element differed by 0.01 e in the median, and by about 0.3 e at most, in perchlorates, where our DFT code's match a calculation with all the electrons."}, "notes": ["A Bader charge is not an oxidation state: in a salt it's usually smaller, and in an alloy it also counts how the atoms share the space.", "Our own script averages the atoms' charges, and gives any maximum of the density on a bond between two like atoms of a non-metal or metalloid to those atoms.", "The remaining notes are on the crystal's structure and ground state.", "Without a U, the gap in r²SCAN+rVV10 of a compound with moments on an open d shell can be several times too narrow.", "r²SCAN+rVV10 can choose the wrong magnetic order, or give one to a crystal that really has none."], "caution": "The crystal's structure or ground state is in some doubt; see the notes after the results.", "values": {"mean_charges_e": {"Rb": 0.89, "K": 0.86, "Ru": 1.46, "Cl": -0.54}, "mean_basin_volumes_Å3": {"Rb": 29.1, "K": 21.2, "Ru": 12.5, "Cl": 33.0}}, "structure": {"cell": {"a": 7.314, "c": 6.184}, "sites": [["Rb", "1a", 0, 0, 0], ["K", "1d", "1/3", "2/3", 0.5], ["Ru", "1f", "2/3", "1/3", 0.5], ["Cl", "6l", 0.4077, 0.0728, 0.7206]], "relaxed_in": "r²SCAN+rVV10", "starting_structure": "a calculated one from the Alexandria database"}, "ground_state": {"method": "r²SCAN+rVV10", "program": "our DFT code", "energy_above_hull_meV_per_atom": 115, "magnetic_order": "antiferromagnetic"}, "notes_on_the_results": {"notes": ["The basins leave out 9% of the cell, where the density is under 0.001 electrons per bohr³.", "The remaining notes are on the crystal's structure and ground state.", "In its magnetic order, a distortion strains the crystal by up to 0.4% and shifts atoms by up to 0.03 Å, which is averaged out in the structure that is given.", "The ground state leaves out spin–orbit coupling, which is strong on Ru, and can change or remove the moments, and with them the order and any gap."]}, "run_times": {"this_property": ["Our DFT code, r²SCAN+rVV10 single point with Bader charges (18 atoms, 75 k-points, spin-polarised): 62 s on 16 vCPUs (Intel Xeon)."]}}